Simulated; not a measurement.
{"series": "Exchange of OiPr in M(OiPr)3 with H2O, in the gas", "what_changes": "the central atom, M", "about": "These values are gathered from the members' own records, and the series may have further members that aren't given here. A pair of members is compared in the methods that have both. The methods disagree on it if two put it in opposite orders, each by more than any stated margin, and it's otherwise too close to tell if one is within that margin. Signs are counted likewise. A percentage is null where the mean size is within the margin. Agreement between methods doesn't show that they're right.", "quantities": [{"quantity": "the reaction's enthalpy at 298 K, in kJ/mol", "methods_and_checks": ["Single points, in Gaussian bases, on PBE0-D3(BJ) structures, with shared vibrational and spin–orbit terms. CCSD(T) is in a triple-zeta basis, with MP2's correction to quadruple zeta. A member may never have been made. The check that follows covers only the members that are marked as within it. On 30 measured exchange enthalpies (nearly all the mean, per ligand, of replacing all of a centre's halides, methyls or hydrides with HF or water), ωB97M-V is off by a mean of 5 kJ/mol (11%), and passes the marks that were set beforehand."], "members": [{"member": "Sc(OiPr)3", "ωB97M-V": 7.2, "PBE0-D3(BJ)": 10.3, "r²SCAN-D4": 9.7, "ωB97M(2)": 10.1, "CCSD(T)": 13.0}, {"member": "Y(OiPr)3", "ωB97M-V": 5.1, "PBE0-D3(BJ)": 7.8, "r²SCAN-D4": 6.6, "ωB97M(2)": 7.3, "CCSD(T)": 10.1}, {"member": "La(OiPr)3", "ωB97M-V": 6.4, "PBE0-D3(BJ)": 10.8, "r²SCAN-D4": 9.4, "ωB97M(2)": 9.2, "CCSD(T)": 11.8}, {"member": "B(OiPr)3", "ωB97M-V": 8.3, "PBE0-D3(BJ)": 5.7, "r²SCAN-D4": 6.1, "ωB97M(2)": 8.6, "CCSD(T)": 10.0}, {"member": "Al(OiPr)3", "ωB97M-V": 2.3, "PBE0-D3(BJ)": 2.1, "r²SCAN-D4": 1.2, "ωB97M(2)": 1.6, "CCSD(T)": 2.4}, {"member": "In(OiPr)3", "ωB97M-V": 6.9, "PBE0-D3(BJ)": 6.6, "r²SCAN-D4": 7.6, "ωB97M(2)": 8.1, "CCSD(T)": 10.1}, {"member": "P(OiPr)3", "ωB97M-V": 11.8, "PBE0-D3(BJ)": 9.6, "r²SCAN-D4": 9.8, "ωB97M(2)": 12.8, "CCSD(T)": 15.0}, {"member": "As(OiPr)3", "ωB97M-V": 4.0, "PBE0-D3(BJ)": 3.3, "r²SCAN-D4": 3.2, "ωB97M(2)": 6.6, "CCSD(T)": 8.8}, {"member": "Sb(OiPr)3", "ωB97M-V": 2.8, "PBE0-D3(BJ)": 1.7, "r²SCAN-D4": 0.0, "ωB97M(2)": 4.3, "CCSD(T)": 7.2}, {"member": "Bi(OiPr)3", "ωB97M-V": 6.6, "PBE0-D3(BJ)": 4.5, "r²SCAN-D4": 2.9, "ωB97M(2)": 7.4, "CCSD(T)": 10.3}], "agreement": {"margin": 4.0, "all methods": {"on_each_member's_sign": {"agree": 6, "disagree": 0, "too_close_to_tell": 4}, "on_each_pair's_order": {"agree": 8, "disagree": 0, "too_close_to_tell": 37}}, "PBE0-D3(BJ) against ωB97M-V": {"on_each_member's_sign": {"agree": 7, "disagree": 0, "too_close_to_tell": 3}, "on_each_pair's_order": {"agree": 9, "disagree": 0, "too_close_to_tell": 36}, "mean_difference": 0.1, "mean_absolute_difference_as_percent_of_the_mean_size": 31.6, "mean_absolute_difference_in_changes_between_members_as_percent_of_their_mean_size": null}, "r²SCAN-D4 against ωB97M-V": {"on_each_member's_sign": {"agree": 6, "disagree": 0, "too_close_to_tell": 4}, "on_each_pair's_order": {"agree": 11, "disagree": 0, "too_close_to_tell": 34}, "mean_difference": -0.49, "mean_absolute_difference_as_percent_of_the_mean_size": 33.1, "mean_absolute_difference_in_changes_between_members_as_percent_of_their_mean_size": null}, "ωB97M(2) against ωB97M-V": {"on_each_member's_sign": {"agree": 7, "disagree": 0, "too_close_to_tell": 3}, "on_each_pair's_order": {"agree": 13, "disagree": 0, "too_close_to_tell": 32}, "mean_difference": 1.46, "mean_absolute_difference_as_percent_of_the_mean_size": 26.1, "mean_absolute_difference_in_changes_between_members_as_percent_of_their_mean_size": null}, "CCSD(T) against ωB97M-V": {"on_each_member's_sign": {"agree": 7, "disagree": 0, "too_close_to_tell": 3}, "on_each_pair's_order": {"agree": 12, "disagree": 0, "too_close_to_tell": 33}, "mean_difference": 3.73, "mean_absolute_difference_as_percent_of_the_mean_size": 60.7, "mean_absolute_difference_in_changes_between_members_as_percent_of_their_mean_size": null}}}, {"quantity": "the saddle point's enthalpy over the separate reactants at 298 K, in kJ/mol", "methods_and_checks": ["Single points, in Gaussian bases, on PBE0-D3(BJ) structures, with shared vibrational and spin–orbit terms. CCSD(T) is in a triple-zeta basis, with MP2's correction to quadruple zeta. A member may never have been made. The check that follows covers only the members that are marked as within it. A check on 9 measured activation energies (of β-hydride elimination from alkyls of B, Al and Ga, and of the decay of SiH4, Si2H6 and GeH4) missed its marks, as only 5 gave a saddle in PBE0. With ωB97M-V added for such saddles, 9 of the same cases give one, and ωB97M-V is off by a mean of 10 kJ/mol (6.3%), and most on Si2H6, whose saddle lies under its products. Its changes between like molecules are 83% off, and too few are clear for a verdict. Any complex of the two reactants isn't calculated here. Where a Lewis acid meets a base such as NH3 or H2O, the barrier from their complex can be higher by 100 kJ/mol or more."], "members": [{"member": "Sc(OiPr)3", "note": "The saddle lies below the separate reactants, which first bind to each other. In enthalpy the saddle lies below the separate products, so parting those takes more than this barrier.", "ωB97M-V": -74.3, "PBE0-D3(BJ)": -78.4, "r²SCAN-D4": -81.2, "ωB97M(2)": -73.7, "CCSD(T)": -78.4}, {"member": "Y(OiPr)3", "note": "The saddle lies below the separate reactants, which first bind to each other. In enthalpy the saddle lies below the separate products, so parting those takes more than this barrier.", "ωB97M-V": -80.8, "PBE0-D3(BJ)": -84.8, "r²SCAN-D4": -88.8, "ωB97M(2)": -79.2, "CCSD(T)": -81.4}, {"member": "La(OiPr)3", "note": "The saddle lies below the separate reactants, which first bind to each other. In enthalpy the saddle lies below the separate products, so parting those takes more than this barrier.", "ωB97M-V": -65.2, "PBE0-D3(BJ)": -64.9, "r²SCAN-D4": -65.8, "ωB97M(2)": -64.2, "CCSD(T)": -65.4}, {"member": "B(OiPr)3", "ωB97M-V": 89.1, "PBE0-D3(BJ)": 84.2, "r²SCAN-D4": 80.8, "ωB97M(2)": 94.0, "CCSD(T)": 94.6}, {"member": "Al(OiPr)3", "note": "The saddle lies below the separate reactants, which first bind to each other. In enthalpy the saddle lies below the separate products, so parting those takes more than this barrier.", "ωB97M-V": -60.4, "PBE0-D3(BJ)": -67.1, "r²SCAN-D4": -72.2, "ωB97M(2)": -56.1, "CCSD(T)": -57.8}, {"member": "In(OiPr)3", "note": "The saddle lies below the separate reactants, which first bind to each other. In enthalpy the saddle lies below the separate products, so parting those takes more than this barrier.", "ωB97M-V": -52.1, "PBE0-D3(BJ)": -54.0, "r²SCAN-D4": -60.0, "ωB97M(2)": -48.0, "CCSD(T)": -47.6}, {"member": "P(OiPr)3", "ωB97M-V": 160.4, "PBE0-D3(BJ)": 155.8, "r²SCAN-D4": 147.6, "ωB97M(2)": 165.4, "CCSD(T)": 169.4}, {"member": "As(OiPr)3", "ωB97M-V": 95.0, "PBE0-D3(BJ)": 87.3, "r²SCAN-D4": 80.0, "ωB97M(2)": 99.8, "CCSD(T)": 103.1}, {"member": "Sb(OiPr)3", "ωB97M-V": 32.7, "PBE0-D3(BJ)": 25.5, "r²SCAN-D4": 17.9, "ωB97M(2)": 36.0, "CCSD(T)": 37.4}, {"member": "Bi(OiPr)3", "ωB97M-V": 18.1, "PBE0-D3(BJ)": 11.0, "r²SCAN-D4": 1.8, "ωB97M(2)": 20.3, "CCSD(T)": 21.8}], "agreement": {"margin": 4.0, "all methods": {"on_each_member's_sign": {"agree": 9, "disagree": 0, "too_close_to_tell": 1}, "on_each_pair's_order": {"agree": 42, "disagree": 1, "too_close_to_tell": 2}}, "PBE0-D3(BJ) against ωB97M-V": {"on_each_member's_sign": {"agree": 10, "disagree": 0}, "on_each_pair's_order": {"agree": 43, "disagree": 0, "too_close_to_tell": 2}, "mean_difference": -4.79, "mean_absolute_difference_as_percent_of_the_mean_size": 6.7, "mean_absolute_difference_in_changes_between_members_as_percent_of_their_mean_size": 3.0}, "r²SCAN-D4 against ωB97M-V": {"on_each_member's_sign": {"agree": 9, "disagree": 0, "too_close_to_tell": 1}, "on_each_pair's_order": {"agree": 43, "disagree": 1, "too_close_to_tell": 1}, "mean_difference": -10.2, "mean_absolute_difference_as_percent_of_the_mean_size": 14.1, "mean_absolute_difference_in_changes_between_members_as_percent_of_their_mean_size": 5.6}, "ωB97M(2) against ωB97M-V": {"on_each_member's_sign": {"agree": 10, "disagree": 0}, "on_each_pair's_order": {"agree": 45, "disagree": 0}, "mean_difference": 3.18, "mean_absolute_difference_as_percent_of_the_mean_size": 4.4, "mean_absolute_difference_in_changes_between_members_as_percent_of_their_mean_size": 2.0}, "CCSD(T) against ωB97M-V": {"on_each_member's_sign": {"agree": 10, "disagree": 0}, "on_each_pair's_order": {"agree": 44, "disagree": 0, "too_close_to_tell": 1}, "mean_difference": 3.32, "mean_absolute_difference_as_percent_of_the_mean_size": 5.9, "mean_absolute_difference_in_changes_between_members_as_percent_of_their_mean_size": 4.8}}}]}